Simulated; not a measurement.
{"formula": "Bi2MoO6", "space_group": "I-42m", "property": "relaxed structure and formation energy", "method": {"name": "r²SCAN", "program": "dft", "known_error": "On oxides and halides in our tests, it missed measured formation enthalpies by 0.07 eV per atom and volumes by 1% on average. Its competing phases and elements may have used any of our builds. Put on one zero, their energies agreed within 0.13 meV per atom in nine of ten, but about one magnetic run in fifty ended in another state."}, "notes": ["A learned potential took the relaxation's first steps, and DFT finished it. No distortion of lower symmetry was looked for, except any that an order of spins or orbitals brings, so the crystal may be unstable against one.", "The values with spin–orbit coupling rest on a further run, with no atom moved. All the others leave it out. In our tests on four compounds of Pb, formation energies lay 0.12 eV per atom below measured enthalpies on average without the coupling, and 0.03 below with it.", "The hull is built from a list of measured and predicted phases of these elements, in the same method. Most of those were relaxed by a learned potential and then loosely by DFT, which in a few left the potential's cell as it was.", "In our tests the cohesive energies of 22 transition metals missed by 0.4 eV per atom on average, and a compound carries its elements' errors in proportion.", "Without spin–orbit coupling, which lowers free atoms of Tl, Pb, Bi and Po, the cohesive energy is too high.", "A label such as O1 counts that element's sites, in the structure's order.", "The formation energy is relative to rhombohedral Bi, bcc Mo and O₂ molecules.", "With spin–orbit coupling a gap in r²SCAN is usually too narrow, so it needn't be nearer the real one than the gap without."], "structure": {"cell": {"a": 4.207, "c": 15.902}, "sites": [["Bi", "4e", 0, 0, 0.3195], ["Mo", "2a", 0, 0, 0], ["O", "4d", 0, 0.5, 0.25], ["O", "8i", 0.2349, 0.2349, 0.0677]], "relaxed_in": "r²SCAN", "before_relaxation": {"source": "a calculated one from the Alexandria database", "space_group": "I-42m", "cell": {"a": 4.255, "c": 16.049}, "sites": [["Bi", "4e", 0, 0, 0.3194], ["Mo", "2a", 0, 0, 0], ["O", "4d", 0, 0.5, 0.25], ["O", "8i", 0.2362, 0.2362, 0.0683]]}}, "values": {"formation_energy_eV_per_atom": -1.629, "energy_above_hull_meV_per_atom": 116, "cohesive_energy_eV_per_atom": 4.66, "band_gap_eV": 3.19, "gap_is_direct": false, "least_direct_gap_eV": 3.24, "density_g_per_cm3": 7.2, "volume_Å3_per_atom": 15.64, "magnetic_order": "none", "formation_energy_with_spin_orbit_eV_per_atom": -1.514, "band_gap_with_spin_orbit_eV": 2.6, "least_direct_gap_with_spin_orbit_eV": 2.63, "dimensions_of_bonding": 3, "is_polar": false, "nearest_neighbours_Å": {"Mo–O": 1.76, "Bi–O": 2.38}, "neighbours": {"Bi": "6 O (4 at 2.38 and 2 at 2.39 Å) [BiO₆ trigonal prism]", "Mo": "4 O at 1.76 Å [MoO₄ tetrahedron, angles 105 to 112°]", "O1": "4 Bi at 2.38 Å", "O2": "1 Mo at 1.76 Å and 1 Bi at 2.39 Å (Mo–O–Bi 169°)"}, "shortest_distances_of_other_pairs_Å": {"Bi–Bi": 3.71}, "lowest_mixture_of_other_formulas": [{"formula": "Bi14Mo5O36", "space_group": "C2", "share_of_atoms": 0.679, "formation_energy_eV_per_atom": -1.665, "structure_is_from": "the Materials Project"}, {"formula": "Bi2Mo2O9", "space_group": "P2_1/c", "share_of_atoms": 0.321, "formation_energy_eV_per_atom": -1.857, "structure_is_from": "the Materials Project"}], "energy_above_that_mixture_meV_per_atom": 97}, "measured": ["Measured on Bi2MoO6 (Pca21): band gap 2.7 eV (direct, approximate).", "Measured on Bi2MoO6 (γ, Pca21): density 8.26 g/cm³ (observed density).", "Measured on Bi2MoO6 (γ, koechlinite, Pca21): density 8.25 g/cm³ (X-ray density).", "Measured on Bi2MoO6 (γ, koechlinite, Pca21): density 8.26 g/cm³ (pycnometry).", "Measured on Bi2MoO6 (Pca21): optical gap 2.66 eV (powder, diffuse reflectance Tauc plot).", "Measured on Bi2MoO6 (γ, Pca21): optical gap 2.7 eV.", "Measured on Bi2MoO6 (Pca21): volume 13.62 Å³/atom (diffraction).", "Measured on Bi2MoO6 (Pca21): volume 13.59 Å³/atom (diffraction).", "Measured on Bi2MoO6 (Pca21): volume 13.64 Å³/atom (diffraction)."], "notes_on_the_results": {"notes": ["Through its 6 O, Bi shares edges with 4 Bi, and corners with 4 Bi (Bi–O–Bi 125°) and 2 Mo. Through its 4 O, Mo shares corners with 4 Bi.", "The crystal lies 116 meV per atom above another structure of this formula, a measured one (COD 9011351) in space group Pca2_1. That structure has a formation energy of −1.745 eV per atom and 14.0 Å³ per atom, and is listed with 36 atoms in its primitive cell. On its own mesh of k-points, that structure's gap is 2.4 eV in r²SCAN.", "No moments survive from a start with parallel spins.", "The band gap is indirect, from a point near k = (0.36, 0, 0.76) to a point near k = (0.29, 0.29, 0). The least direct gap lies at a point near k = (0.29, 0.29, 0). Here k is in the reciprocal axes of the conventional cell.", "Without spin–orbit coupling, a wide gap in r²SCAN of an oxide of Bi is typically within about 10% of the measured edge of absorption."]}, "run_times": {"relaxation_and_ground_state": ["The learned potential PET-MAD, first guess at the structure, which DFT may not use (9 atoms): 13 s on 4 vCPUs (Intel Xeon).", "r²SCAN single point, 3 runs (9 atoms): from 4 s (75 k-points) to 7 s (400 k-points) on 4 vCPUs (AMD EPYC), summing to 16 s.", "r²SCAN relaxation (9 atoms, 64 k-points, 4 steps): 5 s on 4 vCPUs (AMD EPYC).", "r²SCAN single point with band energies, 3 runs (9 atoms, 64 k-points): from 4 s (bands at 11 k-points) to 6 s (bands at 54 k-points) on 4 vCPUs (AMD EPYC), summing to 15 s.", "r²SCAN+SOC single point with band energies (9 atoms, 75 k-points, bands at 12 k-points): 10 s on 4 vCPUs (AMD EPYC).", "r²SCAN+SOC single point with band energies (9 atoms, 75 k-points, with a search for the band edges over many further k-points): 9 s on 16 vCPUs (Intel Xeon).", "Together these used 6.3 vCPU-minutes."]}}